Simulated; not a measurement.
{"formula": "Ni2Ir", "space_group": "C2/m", "property": "relaxed structure and formation energy", "method": {"name": "r²SCAN", "program": "our DFT code", "known_error": "On magnetic metals in our tests, it missed measured formation enthalpies by 0.08 eV per atom and volumes by 2% on average. Its competing phases and elements may have used any of our builds. Put on one zero, their energies agreed within 0.13 meV per atom in nine of ten, but about one magnetic run in fifty ended in another state."}, "notes": ["A learned potential took the relaxation's first steps, and DFT finished it. No distortion of lower symmetry was looked for, except any that an order of spins or orbitals brings, so the crystal may be unstable against one.", "The values with spin–orbit coupling rest on a further run, with no atom moved and the spins started along c. All the others leave it out. In our tests on six compounds, our DFT code and VASP differed by 0.01 eV per atom on average in the coupling's effect on the formation energy.", "The hull is built from a list of measured and predicted phases of these elements, in the same method. Most of those were relaxed by a learned potential and then loosely by DFT, which in a few left the potential's cell as it was.", "In our tests the cohesive energies of 22 transition metals missed by 0.4 eV per atom on average, and a compound carries its elements' errors in proportion.", "The states at the Fermi level are averaged over about 0.1 eV.", "A label such as Ni1 counts that element's sites, in the structure's order.", "The formation energy is relative to ferromagnetic fcc Ni and fcc Ir.", "r²SCAN can give a metal moments that are too large, or that the real one lacks, and can choose the wrong order."], "values": {"formation_energy_eV_per_atom": 0.045, "energy_above_hull_meV_per_atom": 59, "cohesive_energy_eV_per_atom": 5.43, "band_gap_eV": 0.0, "states_at_fermi_level_per_eV_per_atom": 1.16, "unenhanced_sommerfeld_coefficient_mJ_per_K2_per_mol_of_atoms": 2.74, "density_g_per_cm3": 14.29, "volume_Å3_per_atom": 11.99, "magnetic_order": "ferromagnetic", "kind_of_order_is_decided_in_this_method": true, "net_moment_μB_per_formula_unit": 2.13, "formation_energy_with_spin_orbit_eV_per_atom": 0.033, "band_gap_with_spin_orbit_eV": 0.0, "states_at_fermi_level_with_spin_orbit_per_eV_per_atom": 1.24, "dimensions_of_bonding": 3, "is_polar": false, "nearest_neighbours_Å": {"Ni–Ir": 2.53, "Ni–Ni": 2.53}, "neighbours": {"Ni1": "6 Ni at 2.53 to 2.62 Å and 6 Ir (2 at 2.54, 2 at 2.58 and 2 at 2.62 Å) [anticuboctahedron]", "Ni2": "3 Ir at 2.53 Å and 9 Ni at 2.53 to 2.62 Å [cuboctahedron]", "Ir": "9 Ni at 2.53 to 2.62 Å and 3 Ir (2 at 2.62 and 1 at 2.65 Å) [anticuboctahedron]"}, "lowest_mixture_of_other_formulas": [{"formula": "NiIr", "space_group": "I4_1/amd", "share_of_atoms": 0.667, "formation_energy_eV_per_atom": -0.021, "structure_is_from": "Alexandria"}, {"formula": "Ni", "share_of_atoms": 0.333}], "energy_above_that_mixture_meV_per_atom": 59}, "structure": {"cell": {"a": 12.572, "b": 2.617, "c": 4.401, "beta": 96.4}, "sites": [["Ni", "4i", 0.0852, 0, 0.3618], ["Ni", "4i", 0.251, 0, 0.7466], ["Ir", "4i", 0.4128, 0, 0.144]], "relaxed_in": "r²SCAN", "before_relaxation": {"source": "a calculated one from the Alexandria database", "space_group": "C2/m", "cell": {"a": 12.625, "b": 2.65, "c": 4.426, "beta": 96.08}, "sites": [["Ni", "4i", 0.0857, 0, 0.3622], ["Ni", "4i", 0.2502, 0, 0.7492], ["Ir", "4i", 0.4142, 0, 0.1435]]}}, "notes_on_the_results": {"notes": ["Another structure of this formula, one from Alexandria in space group Cmcm, lies 12 meV per atom below the crystal. That structure has a formation energy of 0.033 eV per atom and 11.9 Å³ per atom, and is listed with 6 atoms in its primitive cell. On its own mesh of k-points, that structure's gap is zero in r²SCAN."]}, "run_times": {"relaxation_and_ground_state": ["The learned potential PET-OMat, first guess at the structure, which DFT may not use (6 atoms): 15 s on 4 vCPUs (AMD EPYC).", "Our DFT code, r²SCAN single point, 10 runs (6 atoms): from 11 s (144 k-points, spin-polarised) to 63 s (675 k-points, spin-polarised, light settings) on 4 vCPUs, summing to 5.4 min.", "Our DFT code, r²SCAN single point, 33 runs (spin-polarised): from 10 s (6 atoms, 756 k-points, light settings) to 23 s (12 atoms, 640 k-points) on 16 vCPUs (AMD EPYC), summing to 8.4 min.", "Our DFT code, r²SCAN relaxation, 6 runs (spin-polarised): from 16 s (6 atoms, 540 k-points, 6 steps) to 33 s (12 atoms, 280 k-points, 6 steps) on 16 vCPUs (AMD EPYC), summing to 2.2 min.", "Our DFT code, r²SCAN single point with band energies, 2 runs (6 atoms, 1,280 k-points, spin-polarised): 18 s (bands at 427 k-points) and 28 s (bands at 426 k-points) on 16 vCPUs (AMD EPYC).", "Our DFT code, r²SCAN single point with density of states (6 atoms, 288 k-points, 2,304-point k-mesh for the density of states, spin-polarised): 11 s on 16 vCPUs (AMD EPYC).", "Our DFT code, r²SCAN+SOC single point with density of states (6 atoms, 288 k-points, 2,304-point k-mesh for the density of states): 47 s on 16 vCPUs (AMD EPYC).", "Together these used 3.7 vCPU-hours."]}}